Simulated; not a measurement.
{"material": "amorphous Al₁O₀.₆N₀.₆ on Ge", "family": "amorphous insulators on silicon, germanium and other cubic channels", "design": {"channel": "Ge", "host": "Al", "guest": "Al", "share": 0.2, "nitrogen": 0.5}, "what": "one periodic stack of amorphous Al₁O₀.₆N₀.₆ and Ge(001), with two interfaces", "formula": "Al76Ge88N52O52", "method": "A stack is periodic, with two abrupt interfaces on Ge(001), and has no native oxide, interlayer, hydrogen or fixed charge. The insulator has just enough extra anions to take the electrons of the faces' cut bonds. The insulator was melted and quenched between the faces by the learned potential PET-MAD, with every mass set to 25 u, under restraints that keep the channel whole, its back bonds free of anions, the anions apart and the film unpolarised. Then r²SCAN relaxed it for up to about eight steps at one k-point, with the channel's inner planes held, and lined up the two sides by the potentials at their atoms. The insulator's edges are medians over 6 cells of the glass alone, which PET-MAD quenched and r²SCAN relaxed. They are from PBE0 with 1/ε∞ of exact exchange, in one snapshot of PET-MAD's zero-point and 300 K vibrations. The channel's edges are HSE06's at r²SCAN's lattice, with the valence edge raised as spin–orbit coupling raises r²SCAN's. The code is our DFT code, but for the channel's lattice and spin–orbit shift and the glass's ε∞, which are VASP's.", "check_against_measurements": {"summary": "This method failed its check, against internal photoemission from one group on 12 channels and photoemission from seven groups on silicon. Between channels, a change in the insulator's conduction edge over the channel's valence edge was 0.68 eV off (root mean square), where 0.5 was allowed and predicting no change gives 0.70. A change of insulator was 0.69 eV off for electrons, against 0.64, and 0.87 for holes, against 0.92. Without silica, both were about twice as far off as predicting no change. Against internal photoemission, the conduction edges of insulators other than silica lay 0.5 eV too low on silicon, on average, and 0.5 eV too high on germanium. Barriers for holes were 0.7 eV too high on average, and Al₂O₃'s and HfO₂'s on silicon 0.9 to 2.3 eV too high. Nine of the alloy channels weren't compared, SiGe among them. The channel's gap, which the barrier for electrons subtracts, is unchecked, as are the density, the permittivity and the bonds.", "properties": {}}, "caveats": ["The potential feels no long-range field, and it sets where the ions near the interface end up, and so the interface's dipole. Melting eight pairs again in r²SCAN moved their mean barriers by up to 0.7 eV, and the standard errors leave that out.", "A stack has a gap if r²SCAN gives it over 0.3 eV at its one k-point. The others are averaged in, and the mean is unsound if they are the majority.", "By our own rule, a cell is partly crystallised if its cations' strongest Bragg peak is over half a perfect crystal's. Glassy ones have 0.15 to 0.4 of it, and some lie between.", "The hybrid's gaps of these glasses can miss those of real films by about 2 eV either way. Silica's is 9.9 eV against a measured 8.9 (Afanas'ev and Stesmans, 2000)."], "against_photoemission": "This very pair wasn't compared. In the check's Al₂O₃ on Ge, the insulator's conduction edge over the channel's valence edge is 0.58 eV above one group's measured value, and the barrier for holes is 0.48 eV above what follows from that group's gap of the insulator. Nitrogen moves the valence edge, and this design may miss by another amount.", "this_stack": {"electron_barrier_ev": null, "hole_barrier_ev": null, "r2scan_gap_at_one_k_point_ev": 0.041}, "mean_of_all_stacks": {"electron_barrier_ev": null, "hole_barrier_ev": null, "percent_with_a_gap": 20.0}, "partly_crystallised": false, "strongest_bragg_peak_of_the_cations": 0.204, "mean_atom_of_the_channel_faces": {"bonds_to_insulator_anions": 1.688, "bonds_to_insulator_cations": 0.375, "bonds_along_the_face": 0.25, "share_with_under_four_bonds": 0.062}, "largest_force_left_ev_angstrom": 0.101, "quench_ps": 13.8, "structure_from_learned_potential": {"lattice_angstrom": [[11.361, 0.0, 0.0], [0.0, 11.361, 0.0], [0.0, 0.0, 33.384]], "sites_fractional": [["Ge", 0.072, 0.0072, 0.4504], ["Ge", 0.2747, 0.2294, 0.4208], ["Ge", 0.9863, 0.4968, 0.4286], ["Ge", 0.2937, 0.7815, 0.4228], ["Ge", 0.5177, 0.9794, 0.4353], ["Ge", 0.7953, 0.2764, 0.411], ["Ge", 0.5321, 0.5437, 0.4203], ["Ge", 0.6906, 0.7069, 0.4302], ["Ge", 0.132, 0.3759, 0.3863], ["Ge", 0.41, 0.1087, 0.3824], ["Ge", 0.1359, 0.8949, 0.3866], ["Ge", 0.383, 0.6352, 0.3774], ["Ge", 0.6344, 0.3896, 0.3805], ["Ge", 0.8974, 0.0988, 0.3865], ["Ge", 0.6315, 0.872, 0.3835], ["Ge", 0.869, 0.6357, 0.3878], ["Ge", 0.0024, 0.2491, 0.3425], ["Ge", 0.2584, 0.0082, 0.3405], ["Ge", 0.0036, 0.7591, 0.345], ["Ge", 0.2526, 0.5001, 0.3415], ["Ge", 0.5085, 0.2555, 0.3406], ["Ge", 0.754, 0.0012, 0.3412], ["Ge", 0.5073, 0.7584, 0.3379], ["Ge", 0.7607, 0.5111, 0.3391], ["Ge", 0.125, 0.125, 0.2978], ["Ge", 0.375, 0.375, 0.2978], ["Ge", 0.125, 0.625, 0.2978], ["Ge", 0.375, 0.875, 0.2978], ["Ge", 0.625, 0.125, 0.2978], ["Ge", 0.875, 0.375, 0.2978], ["Ge", 0.625, 0.625, 0.2978], ["Ge", 0.875, 0.875, 0.2978], ["Ge", 0.0, 0.0, 0.2552], ["Ge", 0.25, 0.25, 0.2552], ["Ge", 0.0, 0.5, 0.2552], ["Ge", 0.25, 0.75, 0.2552], ["Ge", 0.5, 0.0, 0.2552], ["Ge", 0.75, 0.25, 0.2552], ["Ge", 0.5, 0.5, 0.2552], ["Ge", 0.75, 0.75, 0.2552], ["Ge", 0.125, 0.375, 0.2127], ["Ge", 0.375, 0.125, 0.2127], ["Ge", 0.125, 0.875, 0.2127], ["Ge", 0.375, 0.625, 0.2127], ["Ge", 0.625, 0.375, 0.2127], ["Ge", 0.875, 0.125, 0.2127], ["Ge", 0.625, 0.875, 0.2127], ["Ge", 0.875, 0.625, 0.2127], ["Ge", 0.0, 0.25, 0.1702], ["Ge", 0.25, 0.0, 0.1702], ["Ge", 0.0, 0.75, 0.1702], ["Ge", 0.25, 0.5, 0.1702], ["Ge", 0.5, 0.25, 0.1702], ["Ge", 0.75, 0.0, 0.1702], ["Ge", 0.5, 0.75, 0.1702], ["Ge", 0.75, 0.5, 0.1702], ["Ge", 0.125, 0.125, 0.1276], ["Ge", 0.375, 0.375, 0.1276], ["Ge", 0.125, 0.625, 0.1276], ["Ge", 0.375, 0.875, 0.1276], ["Ge", 0.625, 0.125, 0.1276], ["Ge", 0.875, 0.375, 0.1276], ["Ge", 0.625, 0.625, 0.1276], ["Ge", 0.875, 0.875, 0.1276], ["Ge", 0.9985, 0.0043, 0.0868], ["Ge", 0.2386, 0.2545, 0.0867], ["Ge", 0.9863, 0.5142, 0.0857], ["Ge", 0.2524, 0.7469, 0.0862], ["Ge", 0.4907, 0.0137, 0.0829], ["Ge", 0.7427, 0.256, 0.0813], ["Ge", 0.501, 0.5107, 0.0815], ["Ge", 0.7421, 0.7538, 0.082], ["Ge", 0.112, 0.3846, 0.0476], ["Ge", 0.3511, 0.1359, 0.0397], ["Ge", 0.1097, 0.8593, 0.0499], ["Ge", 0.3786, 0.6425, 0.0378], ["Ge", 0.6065, 0.3769, 0.0332], ["Ge", 0.8812, 0.1318, 0.0431], ["Ge", 0.623, 0.8994, 0.0395], ["Ge", 0.8434, 0.605, 0.0384], ["Ge", 0.9941, 0.2667, 0.9976], ["Ge", 0.2283, 0.9764, 0.0048], ["Ge", 0.963, 0.757, 0.0053], ["Ge", 0.2701, 0.4752, 0.0084], ["Ge", 0.4197, 0.3067, 0.9984], ["Ge", 0.7851, 0.9984, 0.9964], ["Ge", 0.4631, 0.8178, 0.9948], ["Ge", 0.7351, 0.443, 0.9734], ["Al", 0.8826, 0.3741, 0.7827], ["Al", 0.8271, 0.4559, 0.5503], ["O", 0.1577, 0.7845, 0.6692], ["O", 0.3367, 0.5953, 0.6688], ["N", 0.9508, 0.9257, 0.8976], ["N", 0.7469, 0.5983, 0.5528], ["N", 0.8047, 0.2331, 0.67], ["N", 0.5494, 0.366, 0.7807], ["N", 0.8975, 0.6626, 0.8612], ["O", 0.6569, 0.1551, 0.7364], ["Al", 0.961, 0.7761, 0.7484], ["N", 0.0075, 0.2939, 0.8063], ["O", 0.1357, 0.5217, 0.8294], ["Al", 0.6367, 0.701, 0.5275], ["Al", 0.4428, 0.2587, 0.8062], ["Al", 0.9627, 0.2676, 0.4829], ["N", 0.3715, 0.7866, 0.7199], ["O", 0.9749, 0.9563, 0.5567], ["Al", 0.3997, 0.5381, 0.5105], ["Al", 0.8308, 0.9605, 0.7879], ["N", 0.4664, 0.9829, 0.895], ["Al", 0.942, 0.2458, 0.6398], ["Al", 0.1073, 0.3965, 0.9334], ["Al", 0.3774, 0.0284, 0.5478], ["O", 0.5088, 0.5106, 0.9366], ["Al", 0.6222, 0.098, 0.4944], ["Al", 0.1171, 0.8763, 0.5425], ["O", 0.0915, 0.8118, 0.8396], ["Al", 0.4383, 0.0457, 0.6452], ["Al", 0.719, 0.1627, 0.8341], ["O", 0.0016, 0.4954, 0.5555], ["N", 0.5352, 0.1748, 0.6442], ["N", 0.1065, 0.8778, 0.7486], ["Al", 0.0436, 0.4143, 0.7051], ["Al", 0.0648, 0.6616, 0.8465], ["Al", 0.865, 0.5676, 0.9042], ["N", 0.0011, 0.6507, 0.7809], ["O", 0.2945, 0.1502, 0.5381], ["Al", 0.2459, 0.5118, 0.867], ["N", 0.3426, 0.0094, 0.6915], ["O", 0.7402, 0.0509, 0.6003], ["N", 0.3904, 0.2896, 0.705], ["Al", 0.4844, 0.3371, 0.484], ["Al", 0.1383, 0.57, 0.7774], ["Al", 0.8534, 0.8165, 0.8738], ["O", 0.3399, 0.9155, 0.7925], ["O", 0.6977, 0.034, 0.8029], ["Al", 0.3263, 0.145, 0.7239], ["Al", 0.6389, 0.757, 0.7657], ["N", 0.7975, 0.7936, 0.7831], ["N", 0.7177, 0.3482, 0.5751], ["N", 0.6603, 0.8217, 0.5701], ["Al", 0.8075, 0.2238, 0.5573], ["Al", 0.0711, 0.9693, 0.8597], ["Al", 0.7883, 0.2285, 0.9307], ["Al", 0.7932, 0.1223, 0.7132], ["O", 0.7367, 0.0111, 0.679], ["Al", 0.0564, 0.0328, 0.7697], ["O", 0.8135, 0.5357, 0.6731], ["O", 0.5331, 0.0382, 0.5352], ["O", 0.6777, 0.3379, 0.934], ["N", 0.1793, 0.505, 0.9666], ["Al", 0.4665, 0.1315, 0.8742], ["Al", 0.5958, 0.6358, 0.9321], ["O", 0.4663, 0.2779, 0.9003], ["O", 0.2535, 0.5053, 0.524], ["O", 0.5278, 0.9042, 0.6541], ["N", 0.7621, 0.0625, 0.5211], ["Al", 0.3152, 0.8444, 0.5888], ["Al", 0.6722, 0.4095, 0.814], ["N", 0.9091, 0.3522, 0.4375], ["N", 0.6038, 0.6542, 0.7203], ["Al", 0.3941, 0.7851, 0.7757], ["N", 0.0566, 0.7472, 0.9611], ["O", 0.0474, 0.3259, 0.6634], ["O", 0.1826, 0.956, 0.9035], ["Al", 0.3819, 0.5802, 0.7942], ["N", 0.9706, 0.1089, 0.4745], ["Al", 0.8524, 0.6409, 0.8029], ["O", 0.341, 0.2768, 0.4686], ["N", 0.4729, 0.448, 0.6183], ["Al", 0.9616, 0.1774, 0.8432], ["N", 0.8957, 0.0146, 0.7368], ["Al", 0.2263, 0.2155, 0.4996], ["O", 0.7685, 0.2834, 0.8059], ["Al", 0.0927, 0.7143, 0.4847], ["O", 0.108, 0.0179, 0.9702], ["O", 0.9989, 0.5022, 0.9179], ["Al", 0.5825, 0.0496, 0.7674], ["Al", 0.6705, 0.9798, 0.5594], ["N", 0.6241, 0.4771, 0.8603], ["Al", 0.69, 0.1275, 0.6446], ["O", 0.2341, 0.3832, 0.8992], ["O", 0.4186, 0.7324, 0.6073], ["O", 0.868, 0.3235, 0.5192], ["N", 0.4747, 0.6793, 0.5191], ["Al", 0.1882, 0.6328, 0.6614], ["Al", 0.8122, 0.0156, 0.9034], ["N", 0.1905, 0.1437, 0.7581], ["O", 0.0627, 0.5632, 0.6818], ["Al", 0.0226, 0.8975, 0.9452], ["O", 0.3817, 0.986, 0.5999], ["Al", 0.3343, 0.2864, 0.9259], ["Al", 0.7761, 0.3856, 0.6914], ["N", 0.2455, 0.7176, 0.4685], ["N", 0.7753, 0.5078, 0.7873], ["N", 0.1548, 0.4302, 0.7444], ["Al", 0.5775, 0.4924, 0.7427], ["O", 0.1065, 0.3166, 0.4987], ["O", 0.3081, 0.3405, 0.7912], ["Al", 0.7279, 0.6673, 0.6869], ["O", 0.0708, 0.133, 0.8778], ["Al", 0.0496, 0.8366, 0.6317], ["Al", 0.1516, 0.2941, 0.7814], ["Al", 0.5695, 0.4052, 0.5767], ["Al", 0.1078, 0.4705, 0.5141], ["N", 0.4117, 0.8672, 0.4486], ["N", 0.8192, 0.1688, 0.8781], ["N", 0.4116, 0.5259, 0.7439], ["Al", 0.1154, 0.6224, 0.938], ["N", 0.9536, 0.6983, 0.614], ["N", 0.8733, 0.7576, 0.6982], ["N", 0.2963, 0.8882, 0.5351], ["O", 0.5599, 0.7097, 0.886], ["N", 0.6154, 0.3868, 0.7006], ["Al", 0.869, 0.9259, 0.6874], ["O", 0.2019, 0.6024, 0.6088], ["Al", 0.3681, 0.7881, 0.4985], ["N", 0.9608, 0.9592, 0.6445], ["N", 0.0409, 0.8837, 0.4858], ["Al", 0.5679, 0.797, 0.6169], ["O", 0.1607, 0.8588, 0.5957], ["N", 0.343, 0.9062, 0.9733], ["Al", 0.4692, 0.9028, 0.7039], ["Al", 0.5369, 0.6083, 0.8483], ["Al", 0.9343, 0.6362, 0.6655], ["O", 0.0889, 0.7188, 0.5383], ["N", 0.7681, 0.0836, 0.9519], ["O", 0.3865, 0.5389, 0.8459], ["Al", 0.2292, 0.8729, 0.709], ["N", 0.0774, 0.2507, 0.9522], ["O", 0.1995, 0.1195, 0.4545], ["Al", 0.3176, 0.398, 0.7389], ["Al", 0.4317, 0.6433, 0.7084], ["Al", 0.1865, 0.8424, 0.7984], ["O", 0.5706, 0.9029, 0.7466], ["O", 0.1744, 0.636, 0.8898], ["Al", 0.9122, 0.9997, 0.5097], ["Al", 0.4954, 0.3325, 0.6606], ["N", 0.4433, 0.1323, 0.7666], ["N", 0.9317, 0.1881, 0.5902], ["N", 0.4591, 0.4797, 0.4607], ["Al", 0.5648, 0.402, 0.9036], ["O", 0.4828, 0.4061, 0.5322], ["N", 0.7205, 0.895, 0.8844], ["O", 0.3517, 0.1605, 0.8393], ["O", 0.9005, 0.3818, 0.7279], ["Al", 0.0629, 0.6223, 0.5795], ["O", 0.5555, 0.778, 0.9532], ["O", 0.5693, 0.193, 0.84], ["N", 0.5164, 0.6937, 0.7994], ["N", 0.7499, 0.5756, 0.942], ["O", 0.7023, 0.7495, 0.4802], ["Al", 0.3722, 0.5741, 0.6166], ["Al", 0.5449, 0.2679, 0.7346], ["Al", 0.1339, 0.1152, 0.9253], ["N", 0.8925, 0.8879, 0.9845], ["Al", 0.3281, 0.9767, 0.9215], ["Al", 0.2984, 0.0685, 0.7994], ["O", 0.8611, 0.3342, 0.9699], ["O", 0.593, 0.235, 0.4755], ["O", 0.6862, 0.7106, 0.6375], ["N", 0.9497, 0.0286, 0.8167], ["Al", 0.9129, 0.0332, 0.5999], ["N", 0.2598, 0.6866, 0.7876], ["Al", 0.7827, 0.7057, 0.5922], ["N", 0.0367, 0.563, 0.4734], ["O", 0.2912, 0.1384, 0.928], ["O", 0.1671, 0.9997, 0.8172], ["Al", 0.5728, 0.8645, 0.899]]}, "structure_after_r2scan": {"lattice_angstrom": [[11.361, 0.0, 0.0], [0.0, 11.361, 0.0], [0.0, 0.0, 33.384]], "sites_fractional": [["Ge", 0.0703, 0.9915, 0.4524], ["Ge", 0.2721, 0.2159, 0.4226], ["Ge", 0.9826, 0.4838, 0.43], ["Ge", 0.2913, 0.7733, 0.4235], ["Ge", 0.5144, 0.9683, 0.4372], ["Ge", 0.7905, 0.2679, 0.4131], ["Ge", 0.5287, 0.5337, 0.4219], ["Ge", 0.6855, 0.6949, 0.4317], ["Ge", 0.1316, 0.3679, 0.3866], ["Ge", 0.4088, 0.0997, 0.383], ["Ge", 0.1288, 0.8908, 0.3862], ["Ge", 0.3821, 0.6273, 0.3776], ["Ge", 0.631, 0.3835, 0.3804], ["Ge", 0.8915, 0.0991, 0.383], ["Ge", 0.6309, 0.8641, 0.3841], ["Ge", 0.8668, 0.6268, 0.3884], ["Ge", 0.0023, 0.2477, 0.342], ["Ge", 0.2558, 0.0043, 0.341], ["Ge", 0.9991, 0.753, 0.3451], ["Ge", 0.2488, 0.4963, 0.3413], ["Ge", 0.5045, 0.2502, 0.3412], ["Ge", 0.7493, 0.9949, 0.3411], ["Ge", 0.5044, 0.7547, 0.3384], ["Ge", 0.7576, 0.5065, 0.3394], ["Ge", 0.125, 0.125, 0.2978], ["Ge", 0.375, 0.375, 0.2978], ["Ge", 0.125, 0.625, 0.2978], ["Ge", 0.375, 0.875, 0.2978], ["Ge", 0.625, 0.125, 0.2978], ["Ge", 0.875, 0.375, 0.2978], ["Ge", 0.625, 0.625, 0.2978], ["Ge", 0.875, 0.875, 0.2978], ["Ge", 0.0, 0.0, 0.2552], ["Ge", 0.25, 0.25, 0.2552], ["Ge", 0.0, 0.5, 0.2552], ["Ge", 0.25, 0.75, 0.2552], ["Ge", 0.5, 0.0, 0.2552], ["Ge", 0.75, 0.25, 0.2552], ["Ge", 0.5, 0.5, 0.2552], ["Ge", 0.75, 0.75, 0.2552], ["Ge", 0.125, 0.375, 0.2127], ["Ge", 0.375, 0.125, 0.2127], ["Ge", 0.125, 0.875, 0.2127], ["Ge", 0.375, 0.625, 0.2127], ["Ge", 0.625, 0.375, 0.2127], ["Ge", 0.875, 0.125, 0.2127], ["Ge", 0.625, 0.875, 0.2127], ["Ge", 0.875, 0.625, 0.2127], ["Ge", 0.0, 0.25, 0.1702], ["Ge", 0.25, 0.0, 0.1702], ["Ge", 0.0, 0.75, 0.1702], ["Ge", 0.25, 0.5, 0.1702], ["Ge", 0.5, 0.25, 0.1702], ["Ge", 0.75, 0.0, 0.1702], ["Ge", 0.5, 0.75, 0.1702], ["Ge", 0.75, 0.5, 0.1702], ["Ge", 0.125, 0.125, 0.1276], ["Ge", 0.375, 0.375, 0.1276], ["Ge", 0.125, 0.625, 0.1276], ["Ge", 0.375, 0.875, 0.1276], ["Ge", 0.625, 0.125, 0.1276], ["Ge", 0.875, 0.375, 0.1276], ["Ge", 0.625, 0.625, 0.1276], ["Ge", 0.875, 0.875, 0.1276], ["Ge", 0.9983, 0.0016, 0.0879], ["Ge", 0.2387, 0.2525, 0.0871], ["Ge", 0.9891, 0.5105, 0.0865], ["Ge", 0.2546, 0.7425, 0.0867], ["Ge", 0.4937, 0.0097, 0.083], ["Ge", 0.7427, 0.2533, 0.0818], ["Ge", 0.5041, 0.5062, 0.082], ["Ge", 0.7439, 0.7514, 0.0827], ["Ge", 0.1099, 0.3793, 0.0475], ["Ge", 0.3519, 0.1303, 0.0411], ["Ge", 0.1115, 0.8583, 0.0513], ["Ge", 0.3813, 0.637, 0.0391], ["Ge", 0.6029, 0.3663, 0.0341], ["Ge", 0.88, 0.1245, 0.0443], ["Ge", 0.6243, 0.8911, 0.0395], ["Ge", 0.8476, 0.6027, 0.0399], ["Ge", 0.9878, 0.26, 0.9995], ["Ge", 0.2318, 0.9709, 0.0064], ["Ge", 0.9709, 0.7478, 0.0058], ["Ge", 0.2742, 0.4701, 0.0101], ["Ge", 0.4157, 0.2956, 0.999], ["Ge", 0.7892, 0.983, 0.9979], ["Ge", 0.4644, 0.8059, 0.9962], ["Ge", 0.7271, 0.4239, 0.9733], ["Al", 0.8783, 0.3451, 0.7848], ["Al", 0.8254, 0.4348, 0.5508], ["O", 0.149, 0.7585, 0.6706], ["O", 0.3282, 0.5706, 0.6692], ["N", 0.9498, 0.9019, 0.8983], ["N", 0.7432, 0.576, 0.5525], ["N", 0.7971, 0.2045, 0.6709], ["N", 0.5439, 0.3399, 0.7797], ["N", 0.8956, 0.6402, 0.8632], ["O", 0.649, 0.1263, 0.7372], ["Al", 0.9538, 0.7481, 0.7493], ["N", 0.0047, 0.265, 0.8091], ["O", 0.1287, 0.4917, 0.8299], ["Al", 0.6331, 0.6817, 0.528], ["Al", 0.4378, 0.2317, 0.806], ["Al", 0.9599, 0.2502, 0.4832], ["N", 0.3628, 0.7601, 0.7215], ["O", 0.9688, 0.9342, 0.5576], ["Al", 0.3966, 0.5204, 0.5107], ["Al", 0.8223, 0.9336, 0.7877], ["N", 0.462, 0.9606, 0.896], ["Al", 0.9326, 0.2211, 0.6404], ["Al", 0.112, 0.3855, 0.936], ["Al", 0.3714, 0.0074, 0.5493], ["O", 0.5095, 0.4881, 0.9382], ["Al", 0.617, 0.0799, 0.4962], ["Al", 0.1122, 0.8561, 0.5439], ["O", 0.0878, 0.7876, 0.8409], ["Al", 0.4307, 0.0185, 0.6464], ["Al", 0.7149, 0.1346, 0.8347], ["O", 0.9964, 0.4742, 0.556], ["N", 0.5284, 0.1467, 0.6449], ["N", 0.099, 0.8518, 0.7495], ["Al", 0.0337, 0.3899, 0.7062], ["Al", 0.0608, 0.6366, 0.8454], ["Al", 0.869, 0.5522, 0.9078], ["N", 0.9978, 0.6271, 0.7834], ["O", 0.2889, 0.1296, 0.5397], ["Al", 0.241, 0.4873, 0.8666], ["N", 0.3352, 0.9814, 0.6925], ["O", 0.7348, 0.022, 0.6019], ["N", 0.3826, 0.261, 0.7055], ["Al", 0.4823, 0.3211, 0.4848], ["Al", 0.1316, 0.5411, 0.7779], ["Al", 0.8507, 0.793, 0.876], ["O", 0.3321, 0.8884, 0.794], ["O", 0.6901, 0.0053, 0.804], ["Al", 0.3188, 0.117, 0.7244], ["Al", 0.6319, 0.7288, 0.7663], ["N", 0.7916, 0.7661, 0.7843], ["N", 0.7133, 0.3266, 0.5756], ["N", 0.6557, 0.7975, 0.5712], ["Al", 0.8024, 0.2012, 0.5569], ["Al", 0.0779, 0.9398, 0.8632], ["Al", 0.7846, 0.2084, 0.931], ["Al", 0.7854, 0.0949, 0.7141], ["O", 0.7291, 0.9829, 0.6805], ["Al", 0.0495, 0.0067, 0.769], ["O", 0.8071, 0.5074, 0.6742], ["O", 0.5281, 0.0156, 0.5365], ["O", 0.6735, 0.3167, 0.9342], ["N", 0.1957, 0.4937, 0.9653], ["Al", 0.462, 0.1076, 0.8744], ["Al", 0.5921, 0.6162, 0.9329], ["O", 0.4629, 0.2535, 0.901], ["O", 0.2504, 0.4898, 0.5243], ["O", 0.52, 0.8759, 0.6553], ["N", 0.7571, 0.0434, 0.5227], ["Al", 0.309, 0.8205, 0.5895], ["Al", 0.6654, 0.3806, 0.8135], ["N", 0.9071, 0.3398, 0.439], ["N", 0.5964, 0.624, 0.7215], ["Al", 0.3874, 0.7591, 0.777], ["N", 0.0696, 0.7335, 0.9634], ["O", 0.0351, 0.3039, 0.664], ["O", 0.1801, 0.9144, 0.9071], ["Al", 0.3761, 0.553, 0.794], ["N", 0.9653, 0.0912, 0.4753], ["Al", 0.8495, 0.6177, 0.8061], ["O", 0.338, 0.2616, 0.4704], ["N", 0.4651, 0.4215, 0.6189], ["Al", 0.9589, 0.1482, 0.846], ["N", 0.889, 0.9883, 0.7377], ["Al", 0.2241, 0.1984, 0.5012], ["O", 0.7626, 0.2541, 0.8056], ["Al", 0.0888, 0.6974, 0.4857], ["O", 0.1107, 0.0067, 0.9709], ["O", 0.0017, 0.4916, 0.9239], ["Al", 0.5753, 0.0213, 0.7684], ["Al", 0.6652, 0.9561, 0.5602], ["N", 0.611, 0.4493, 0.859], ["Al", 0.6824, 0.0984, 0.6457], ["O", 0.2316, 0.3611, 0.9001], ["O", 0.4117, 0.7062, 0.6073], ["O", 0.8642, 0.3032, 0.52], ["N", 0.4707, 0.6625, 0.5186], ["Al", 0.1798, 0.6073, 0.662], ["Al", 0.8114, 0.9922, 0.9056], ["N", 0.1832, 0.1161, 0.759], ["O", 0.0555, 0.5383, 0.6835], ["Al", 0.0459, 0.8796, 0.9421], ["O", 0.3761, 0.961, 0.6009], ["Al", 0.3323, 0.2643, 0.9269], ["Al", 0.768, 0.3569, 0.6922], ["N", 0.2409, 0.7048, 0.4681], ["N", 0.7816, 0.4786, 0.7939], ["N", 0.1462, 0.4013, 0.7455], ["Al", 0.5613, 0.4618, 0.7403], ["O", 0.1037, 0.2989, 0.4994], ["O", 0.3032, 0.3136, 0.7913], ["Al", 0.7196, 0.6382, 0.6873], ["O", 0.0685, 0.1038, 0.881], ["Al", 0.0428, 0.8122, 0.6328], ["Al", 0.1477, 0.266, 0.7821], ["Al", 0.5642, 0.3832, 0.5778], ["Al", 0.1049, 0.4525, 0.515], ["N", 0.4087, 0.8559, 0.4502], ["N", 0.8158, 0.1451, 0.879], ["N", 0.4004, 0.4992, 0.7436], ["Al", 0.1237, 0.6101, 0.9381], ["N", 0.9464, 0.6737, 0.6151], ["N", 0.8649, 0.7298, 0.6995], ["N", 0.2895, 0.8679, 0.5362], ["O", 0.5553, 0.6861, 0.8864], ["N", 0.6067, 0.3571, 0.7], ["Al", 0.8611, 0.8979, 0.688], ["O", 0.1939, 0.5762, 0.6095], ["Al", 0.3641, 0.7725, 0.4993], ["N", 0.9535, 0.9341, 0.6456], ["N", 0.0399, 0.8666, 0.4872], ["Al", 0.5609, 0.7709, 0.6176], ["O", 0.1549, 0.8348, 0.5971], ["N", 0.344, 0.8956, 0.9757], ["Al", 0.4614, 0.8751, 0.705], ["Al", 0.5288, 0.5853, 0.8486], ["Al", 0.927, 0.6097, 0.6664], ["O", 0.0837, 0.6987, 0.5393], ["N", 0.7695, 0.0656, 0.9532], ["O", 0.3807, 0.5146, 0.8459], ["Al", 0.222, 0.8472, 0.7096], ["N", 0.0768, 0.2429, 0.9553], ["O", 0.1974, 0.1043, 0.4558], ["Al", 0.3092, 0.3697, 0.7386], ["Al", 0.4223, 0.6182, 0.7088], ["Al", 0.1792, 0.818, 0.7989], ["O", 0.5634, 0.8745, 0.7476], ["O", 0.1725, 0.6134, 0.8886], ["Al", 0.9082, 0.9807, 0.5106], ["Al", 0.4865, 0.3037, 0.6605], ["N", 0.4363, 0.1046, 0.7673], ["N", 0.9232, 0.1634, 0.5911], ["N", 0.4552, 0.4631, 0.461], ["Al", 0.5593, 0.3785, 0.9043], ["O", 0.4801, 0.3901, 0.5328], ["N", 0.7186, 0.8707, 0.8876], ["O", 0.3466, 0.1352, 0.8398], ["O", 0.8915, 0.3549, 0.7301], ["Al", 0.0564, 0.6011, 0.5802], ["O", 0.5503, 0.7588, 0.9537], ["O", 0.565, 0.1682, 0.8401], ["N", 0.5088, 0.667, 0.7998], ["N", 0.7466, 0.5568, 0.9422], ["O", 0.7002, 0.7366, 0.4817], ["Al", 0.3636, 0.548, 0.6174], ["Al", 0.5361, 0.2371, 0.734], ["Al", 0.1269, 0.1106, 0.9292], ["N", 0.9033, 0.8791, 0.9859], ["Al", 0.3246, 0.9556, 0.9229], ["Al", 0.2918, 0.0427, 0.8002], ["O", 0.8554, 0.3173, 0.9705], ["O", 0.5908, 0.2184, 0.4781], ["O", 0.6783, 0.6824, 0.638], ["N", 0.9413, 0.0088, 0.8158], ["Al", 0.9041, 0.0073, 0.601], ["N", 0.2522, 0.659, 0.7888], ["Al", 0.7765, 0.6816, 0.5931], ["N", 0.0341, 0.5467, 0.475], ["O", 0.2843, 0.1168, 0.9278], ["O", 0.1617, 0.9752, 0.8195], ["Al", 0.5684, 0.8418, 0.9002]]}, "definitions": "The barrier for holes is the channel's valence edge less the insulator's, and that for electrons is the insulator's conduction edge less the channel's. By our own rule, the glass's valence edge passes over one filled level for every 20 anions, which in oxides usually puts it 0.2 to 0.7 eV under the highest, and with nitrogen can put it further. Its conduction edge passes over up to as many empty levels that are spread over fewer than ten atoms.", "notes_on_the_results": {"why_null": "Most of this design's stacks have no gap, so charge can cross their interfaces and pin the line-up. The mean barriers are left null, as are those of each stack with no gap."}, "run_times": ["r²SCAN and HSE06 on the channel's crystal in our DFT code (8 atoms): 44 s on 16 vCPUs (Intel Xeon).", "melt, quench and vibrations of the glass with PET-MAD, 6 runs (132 atoms): 2,852 to 2,933 s each on 4 vCPUs (AMD EPYC).", "r²SCAN relaxation of the glass in our DFT code, 6 runs (132 atoms): 133 to 817 s each on 16 vCPUs (AMD EPYC, Intel Xeon).", "levels of the glass in our DFT code, once with HSE06 and twice with dielectric-dependent PBE0, 6 runs (132 atoms): 118 to 254 s each on 16 vCPUs (AMD EPYC, Intel Xeon).", "melt and quench of the insulator on the channel with PET-MAD, 10 runs (268 atoms): 638 to 1,777 s each on 16 vCPUs (AMD EPYC, Intel Xeon).", "r²SCAN relaxation of the stack in our DFT code, 10 runs (268 atoms): 282 to 607 s each on 16 vCPUs (AMD EPYC, Intel Xeon)."]}